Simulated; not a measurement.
{"formula": "Rb2MnSiS4", "space_group": "Fddd", "property": "orbital make-up of the electronic states", "method": {"name": "r²SCAN+rVV10, with Löwdin's projections of the states", "program": "our DFT code", "known_error": "In our tests on 61 crystals, our DFT code and VASP agreed within 0.05 eV on a centre and 1 point on a share nine times in ten, but another choice of orbitals often changes a share by 10 to 60% of itself, and typically moves a centre by 0.1 eV, or by 0.3 for an early metal's d and 0.7 for a metal's p."}, "notes": ["Our DFT code projects the states on free atoms' orbitals, made orthogonal by Löwdin's method, and our own script averages over energy, so counts and shares are approximate.", "A shell's centre is the mean energy of the middle 80% of its filled states, over all its element's atoms, and its marks are the means around their 10% and 90% points. Its count includes its share of the bonds, so a formally empty shell has one too.", "Energies are from the valence-band top, and states are counted down to −12 eV, or −17 for Rb 4p, Si 3p and S 3p. A shell may have gaps between its marks, so its centre is a mean and needn't be a level. Weight in a distant band can pull a mark far out, and the centre too.", "The shares of the highest filled and the lowest empty state are means over any states that are degenerate with them. Those within 0.3 eV can differ, since a flatter band nearby can outweigh that state.", "The rest of the states lies in shells that aren't named, such as most elements' outer s, or in no orbital, as between the atoms. Most metals' empty p shells aren't projected on, so their neighbours' counts and shares take in part of that weight.", "These states are calculated without spin–orbit coupling, which would split Rb 4p.", "The remaining notes are on the crystal's structure and ground state.", "Without a U, the gap in r²SCAN+rVV10 of a compound with moments on an open d shell can be several times too narrow.", "r²SCAN+rVV10 can choose the wrong magnetic order, or give one to a crystal that really has none."], "values": {"filled_shells": {"Rb 4p": {"electrons_per_atom": 6.0, "centre_eV": -10.62, "lower_mark_eV": -10.7, "upper_mark_eV": -10.5}, "Mn 3d": {"electrons_per_atom": 5.3, "centre_eV": -2.29, "lower_mark_eV": -3.7, "upper_mark_eV": -0.4}, "Si 3p": {"electrons_per_atom": 2.3, "centre_eV": null, "lower_mark_eV": null, "upper_mark_eV": -3.6}, "S 3p": {"electrons_per_atom": 4.9, "centre_eV": -2.43, "lower_mark_eV": -4.8, "upper_mark_eV": -0.7}}, "shares_within_0.3_eV_of_the_valence_band_top_percent": {"S 3p": 63, "Mn 3d": 33, "the rest": 4}, "shares_within_0.3_eV_of_the_conduction_band_bottom_percent": {"Mn 3d": 71, "S 3p": 7, "Si 3p": 4, "the rest": 18}, "shares_of_the_highest_filled_state_percent": {"S 3p": 66, "Mn 3d": 31, "the rest": 3}, "shares_of_the_lowest_empty_state_percent": {"Mn 3d": 62, "Si 3p": 8, "S 3p": 8, "the rest": 22}}, "structure": {"origin_choice": 2, "cell": {"a": 5.865, "b": 13.186, "c": 22.777}, "sites": [["Rb", "16g", 0.125, 0.125, 0.4447], ["Mn", "8a", 0.125, 0.125, 0.125], ["Si", "8b", 0.125, 0.125, 0.625], ["S", "32h", 0.0901, 0.2821, 0.9284]], "relaxed_in": "r²SCAN+rVV10", "starting_structure": "a calculated one, made by putting other elements into a structure from the Materials Project or the Crystallography Open Database and relaxing it with the learned potential PET-OMat"}, "ground_state": {"method": "r²SCAN+rVV10", "program": "our DFT code", "energy_above_hull_meV_per_atom": 1, "magnetic_order": "antiferromagnetic"}, "notes_on_the_results": {"notes": ["Part of Si 3p lies far down, among the s bands, which pull its lower mark down to −12.6 eV, and can pull its centre too, which comes out at −7.09 eV, so neither is given as a value.", "The highest energy at which Rb 4p holds most of the states is −10.47 eV, and the next band begins 3.60 eV above that."]}, "run_times": {"this_property": ["Our DFT code, r²SCAN+rVV10 single point with density of states (32 atoms, 36 k-points, 240-point k-mesh for the density of states, spin-polarised): 5.4 min on 16 vCPUs (Intel Xeon)."]}}